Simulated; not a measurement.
{"formula": "Ac5Ru2O12", "space_group": "C2/m", "property": "magnetic ordering temperature, exchange couplings and magnons", "method": {"name": "r²SCAN linear response, with a classical Monte Carlo", "program": "The DFT code and UppASD 6.0.2", "known_error": "On insulators it came within a fifth of the measured ordering temperature for 10 of 16 in our first test, but within a quarter for only 3 of 11 in a second, where it gave 0.5 to 5 times the measured one."}, "notes": ["The spins are turned slightly, with all the electrons free to relax, and the energy is mapped on E = −Σ J e·e over pairs of unit vectors, so a positive J favours parallel spins.", "The response is on a k-mesh of 36 points, with 392 empty bands and a smearing of 0.05 eV.", "The Curie–Weiss temperature is much rougher than an ordering temperature, and can have the wrong sign where couplings compete.", "A coupling's neighbours are the number of such pairs that an atom of its first site has, on average.", "With the same couplings, quantum spins S would have mean-field and Curie–Weiss temperatures (S + 1)/S times as large as these classical ones.", "An element's sites are numbered as they come in the structure.", "The values leave out spin–orbit coupling.", "The remaining notes are on the crystal's structure and ground state.", "The magnetic orders were compared without spin–orbit coupling, which is strong on Ru, and can change which is lowest.", "r²SCAN can choose the wrong magnetic order, or give one to a crystal that really has none."], "caution": "Some of these results are doubtful; see the notes after them.", "values": {"neel_temperature_K": null, "mean_field_temperature_K": 338, "curie_weiss_temperature_K": 122, "model_keeps_the_order": true, "magnon_bandwidth_meV": 121, "fastest_magnon_speed_km_per_s": 19, "mean_spins_with_what_they_induce_μB": {"Ru": 2.43}, "chief_couplings": [{"pair": "Ru–Ru", "distance_Å": 2.88, "neighbours": 1, "spins": "parallel", "J_meV": 60.9}, {"pair": "Ru–Ru", "distance_Å": 3.26, "neighbours": 1, "spins": "opposed", "J_meV": -21.3}, {"pair": "Ru–Ru", "distance_Å": 6.15, "neighbours": 2, "spins": "opposed", "J_meV": -1.0}, {"pair": "Ru–Ru", "distance_Å": 7.34, "neighbours": 4, "spins": "half opposed", "J_meV": -0.5}, {"pair": "Ru–Ru", "distance_Å": 8.57, "neighbours": 2, "spins": "opposed", "J_meV": -0.03}, {"pair": "Ru–Ru", "distance_Å": 9.03, "neighbours": 1, "spins": "opposed", "J_meV": -4.1}]}, "structure": {"cell": {"a": 13.33, "b": 6.148, "c": 8.067, "beta": 107.31}, "sites": [["Ac", "2a", 0, 0, 0], ["Ac", "4i", 0.3095, 0, 0.6641], ["Ac", "4i", 0.3124, 0, 0.1466], ["Ru", "4h", 0, 0.2345, 0.5], ["O", "4i", 0.0008, 0, 0.6735], ["O", "4i", 0.4991, 0, 0.6566], ["O", "8j", 0.1525, 0.2517, 0.5744], ["O", "8j", 0.1558, 0.2496, 0.0805]], "relaxed_in": "r²SCAN", "starting_structure": "a calculated one from the Alexandria database"}, "ground_state": {"method": "r²SCAN", "program": "dft", "energy_above_hull_meV_per_atom": 0, "magnetic_order": "antiferromagnetic"}, "notes_on_the_results": {"notes": ["In this calculation it is an insulator. The moments on O1 (0.15 μB) and O3 (0.17 μB) count as induced, and not as spins.", "All of one atom's couplings add up to: Ru +87.5 meV. In such a sum each counts as positive where it favours this order. The model fades them out between 7 and 14 Å, and each sum is of the faded ones, though the chief couplings are given whole. In the model, parallel spins lie 28 meV per spin above this order, with the structure held.", "This order isn't quite stable in the model, but cooling it in UppASD finds nothing that is lower by a thousandth of its energy.", "In a classical Monte Carlo (UppASD) it orders at 13 K, against 338 K in mean field. Its couplings of over a twentieth of the strongest join the spins only into chains. The Monte Carlo's figure then rests on what little holds the order together, and on the shape of the sample that was simulated, so it isn't given as a value. Whether and where the real crystal orders would also depend on quantum fluctuations and on the anisotropy, which is left out.", "The magnons are from linear spin-wave theory without anisotropy. The long waves' speed in the slowest direction couldn't be settled.", "The remaining notes are on the crystal's structure and ground state.", "Without a U, the gap in r²SCAN of a compound with moments on an open d shell can be several times too narrow."]}, "run_times": {"this_property": ["r²SCAN single point (38 atoms, 36 k-points, spin-polarised, light settings): 28 s on 16 vCPUs (AMD EPYC).", "r²SCAN single point with exchange couplings (38 atoms, 36 k-points, spin-polarised): 30 min on 32 vCPUs (Intel Xeon).", "UppASD, classical Heisenberg Monte Carlo temperature scan with the model's ground state and spin waves (4 spins and 148 couplings per cell, supercells of some thousands of spins): 26 s on 16 vCPUs (Intel Xeon).", "Together these used 16 vCPU-hours."]}}